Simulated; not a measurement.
{"formula": "La2MgO4", "space_group": "Cmce", "property": "Seebeck coefficient against doping and temperature", "of": {"carriers": "holes"}, "method": {"name": "Boltzmann equation at a constant relaxation time, on r²SCAN's bands with spin–orbit coupling", "program": "The DFT code and BoltzTraP2 26.3.1", "known_error": "In our only tests with gaps over 1 eV in r²SCAN, on three oxides and TiCoSb, whose gaps reach 2.2 eV, it fell short of all 14 measured coefficients, typically by a third."}, "notes": ["BoltzTraP2 interpolated the bands from 163 k-points that symmetry leaves distinct, and misses further points near the edges by about 1 meV.", "Each mass is that of one parabolic band with as many holes and the same conductivity or Seebeck coefficient.", "The values without an axis are for grains of all orientations side by side.", "While one sign of carrier conducts, the coefficient depends on how the relaxation time changes with energy, and not on its length. The second set of values has scattering in proportion to the density of states, which in doped crystals missed measurements by more, nearly always falling short, and sometimes had the wrong sign.", "Doping only moves the Fermi level in the static crystal's bands, which is crude at 10²¹ per cm³. Phonon drag and polarons are left out, and whether the crystal can be so doped or so heated isn't calculated.", "The remaining notes are on the crystal's structure and ground state.", "The gap in r²SCAN is typically 20 to 30% too narrow, by our tests."], "caution": "Some of these results are doubtful; see the notes after them.", "values": {"net_doping_per_cm3": [1e+18, 1e+19, 1e+20, 1e+21], "seebeck_coefficient_microvolt_per_K": {"300 K": [685, 488, 299, 152], "600 K": [822, 623, 427, 240], "900 K": [875, 677, 479, 284]}, "seebeck_coefficient_with_scattering_by_density_of_states_microvolt_per_K": {"300 K": [571, 374, 185, 40], "600 K": [714, 516, 320, 149], "900 K": [800, 602, 405, 221]}, "seebeck_coefficient_by_axis_microvolt_per_K": {"a": {"300 K": [677, 480, 289, 138], "600 K": [814, 616, 419, 235], "900 K": [869, 671, 473, 279]}, "b": {"300 K": [694, 497, 310, 163], "600 K": [805, 607, 410, 218], "900 K": [846, 648, 450, 253]}, "c": {"300 K": [727, 530, 347, 210], "600 K": [877, 679, 482, 290], "900 K": [922, 724, 525, 328]}}, "conductivity_over_relaxation_time_1e18_per_ohm_m_s": {"300 K": [0.011, 0.11, 1.0, 8.1], "600 K": [0.007, 0.07, 0.69, 6.4], "900 K": [0.0059, 0.059, 0.59, 5.7]}, "conductivity_over_relaxation_time_by_axis_1e18_per_ohm_m_s": {"a": {"300 K": [0.022, 0.22, 2.1, 16], "600 K": [0.014, 0.14, 1.3, 12], "900 K": [0.011, 0.11, 1.1, 11]}, "b": {"300 K": [0.0065, 0.065, 0.63, 5.4], "600 K": [0.0043, 0.043, 0.42, 3.9], "900 K": [0.0032, 0.032, 0.32, 3.0]}, "c": {"300 K": [0.003, 0.03, 0.29, 2.9], "600 K": [0.0031, 0.031, 0.31, 3.1], "900 K": [0.0033, 0.033, 0.33, 3.4]}}, "fermi_level_below_the_valence_band_top_eV": {"300 K": [-0.13, -0.07, -0.01, 0.07], "600 K": [-0.35, -0.23, -0.11, 0.02], "900 K": [-0.59, -0.41, -0.23, -0.05]}, "conductivity_mass_in_electron_masses": {"300 K": [2.7, 2.7, 2.8, 3.5], "600 K": [4.0, 4.0, 4.1, 4.4], "900 K": [4.8, 4.8, 4.8, 5.0]}, "seebeck_mass_in_electron_masses": {"300 K": [4.4, 4.5, 4.7, 6.2], "600 K": [6.3, 6.4, 6.4, 6.8], "900 K": [6.4, 6.4, 6.4, 6.4]}, "highest_power_factor_over_relaxation_time_1e10_W_per_m_K2_s": {"300 K": 19, "600 K": 37, "900 K": 46}, "doping_at_that_power_factor_per_cm3": {"300 K": 1e+21, "600 K": 1e+21, "900 K": 1e+21}, "seebeck_coefficient_at_that_power_factor_microvolt_per_K": {"300 K": 152, "600 K": 240, "900 K": 284}, "gap_of_these_bands_eV": 3.61}, "structure": {"cell": {"a": 5.51, "b": 12.469, "c": 5.601}, "sites": [["La", "8f", 0, 0.1375, 0.4891], ["Mg", "4a", 0, 0, 0], ["O", "8e", 0.25, 0.4861, 0.25], ["O", "8f", 0, 0.1776, 0.0559]], "relaxed_in": "r²SCAN", "starting_structure": "a calculated one from the Alexandria database"}, "ground_state": {"method": "r²SCAN", "program": "dft", "energy_above_hull_meV_per_atom": 35, "magnetic_order": "none"}, "notes_on_the_results": {"notes": ["The bands have a gap of 3.61 eV, against a gap of 3.63 eV without spin–orbit coupling. r²SCAN puts empty f bands too low and filled ones too high, so these results would be unreliable if the narrow f bands of La lay near a band edge, which this calculation doesn't tell.", "Within 0.3 eV of their top, the valence bands have maxima at the zone-boundary point k = (0, 1, 0) (one valley), at a point near k = (0.33, 0, 0) (2 valleys, 0.08 eV lower), at the zone-boundary point k = (0, 1, 0.5) (one valley, 0.10 eV lower), at the zone-boundary point k = (0, 1, 0) (one valley, 0.11 eV lower) and further off at other points. Here k is in the reciprocal axes of the conventional cell. Valleys with a barrier of under 15 meV between them count as one.", "The highest power factor is sought among the dopings of 10¹⁷ to 10²¹ per cm³ that give the coefficient the carriers' own sign, and leave the Fermi level within 0.5 eV of the gap. At 300, 600 and 900 K it is still rising at one of those limits."]}, "run_times": {"this_property": ["r²SCAN+SOC single point with band energies, 3 runs (14 atoms, 48 k-points): from 13 s (bands at 21 k-points) to 29 s (bands at 128 k-points) on 16 vCPUs (AMD EPYC), summing to 57 s.", "BoltzTraP2, band interpolation and Boltzmann transport (14 atoms, 15 bands, 163 irreducible k-points): 8 s on 4 vCPUs (Intel Xeon).", "BoltzTraP2, band interpolation and search for valleys (14 atoms, 15 bands, 163 irreducible k-points): 3 s on 4 vCPUs (Intel Xeon).", "Together these used 16 vCPU-minutes."]}}